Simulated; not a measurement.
{"formula": "SrBi15Ti12O48", "space_group": "P1", "property": "relaxed structure and formation energy", "method": {"name": "r²SCAN", "program": "dft", "known_error": "On oxides and halides in our tests, it missed measured formation enthalpies by 0.07 eV per atom and volumes by 1% on average. Its competing phases and elements may have used any of our builds. Put on one zero, their energies agreed within 0.13 meV per atom in nine of ten, but about one magnetic run in fifty ended in another state."}, "notes": ["A learned potential took the relaxation's first steps, and DFT finished it. No distortion of lower symmetry was looked for, except any that an order of spins or orbitals brings, so the crystal may be unstable against one.", "The values with spin–orbit coupling rest on a further run, with no atom moved and the spins started along c. All the others leave it out. In our tests on four compounds of Pb, formation energies lay 0.12 eV per atom below measured enthalpies on average without the coupling, and 0.03 below with it.", "The hull is built from a list of measured and predicted phases of these elements, in the same method. Most of those were relaxed by a learned potential and then loosely by DFT, which in a few left the potential's cell as it was.", "In our tests the cohesive energies of 22 transition metals missed by 0.4 eV per atom on average, and a compound carries its elements' errors in proportion.", "Without spin–orbit coupling, which lowers free atoms of Tl, Pb, Bi and Po, the cohesive energy is too high.", "A label such as Bi1 counts that element's sites, in the structure's order.", "Our list of phases has no other structure of this formula, so none was compared.", "r²SCAN can choose the wrong magnetic order, or give one to a crystal that really has none."], "caution": "Some of these results are doubtful; see the notes after them.", "values": {"formation_energy_eV_per_atom": -2.333, "energy_above_hull_meV_per_atom": 8, "cohesive_energy_eV_per_atom": 5.34, "band_gap_eV": 0.16, "density_g_per_cm3": 7.75, "volume_Å3_per_atom": 12.87, "magnetic_order": "ferromagnetic", "kind_of_order_is_decided_in_this_method": false, "net_moment_μB_per_formula_unit": 1.0, "formation_energy_with_spin_orbit_eV_per_atom": -2.236, "band_gap_with_spin_orbit_eV": 0.16, "dimensions_of_bonding": 3, "is_polar": true, "nearest_neighbours_Å": {"Ti–O": 1.74, "Bi–O": 2.19, "Sr–O": 2.49}, "neighbours": {"Sr": "12 O at 2.49 to 3.21 Å [distorted SrO₁₂ cuboctahedron]", "Bi1, Bi2 and Bi9": "8 O at 2.26 to 2.74 Å [more O from 3.07 Å]", "Bi3, Bi4, Bi5, Bi6, Bi11, Bi12, Bi13 and Bi14": "6 O at 2.19 to 2.65 Å", "Bi7": "7 O at 2.25 to 2.79 Å [2 more O at 3.21 to 3.29 Å]", "Bi8": "7 O (6 at 2.25 to 2.54 and 1 at 2.84 Å) [2 more O at 3.15 to 3.21 Å]", "Bi10": "8 O at 2.24 to 2.84 Å [1 more O at 3.11 Å]", "Bi15": "8 O at 2.26 to 3.02 Å [1 more O at 3.29 Å]", "Ti1, Ti2, Ti7 and Ti8": "6 O at 1.83 to 2.16 Å [TiO₆ octahedron, uneven bonds, angles 81 to 103°]", "Ti3, Ti4, Ti9 and Ti10": "6 O at 1.78 to 2.29 Å [TiO₆ octahedron, uneven bonds, angles 77 to 104°]", "Ti5, Ti6, Ti11 and Ti12": "6 O (5 at 1.74 to 2.09 and 1 at 2.51 to 2.62 Å)", "O1, O2, O25 and O26": "2 Ti at 1.86 to 2.03 Å (150 to 155° apart) and 1 Bi at 2.36 to 2.45 Å", "O3, O4, O5, O6, O28, O29, O30 and O31": "4 Bi at 2.19 to 2.53 Å", "O7": "2 Ti at 1.91 and 2.57 Å, 2 Bi at 2.36 and 2.40 Å and 1 Sr at 3.11 Å", "O8": "2 Ti at 1.89 and 2.58 Å, 2 Bi at 2.25 and 3.02 Å and 1 Sr at 2.50 Å", "O9, O10, O12, O23, O24, O33, O34 and O47": "2 Ti at 1.92 to 2.29 Å and 2 Bi at 2.24 to 2.54 Å", "O11 and O35": "2 Ti at 1.91 to 2.00 Å (145 to 146° apart), 1 Bi at 2.29 to 2.48 Å and 1 Sr at 2.49 to 2.58 Å", "O13": "2 Ti at 1.98 Å (157° apart), 1 Bi at 2.25 Å and 1 Sr at 2.81 Å", "O14 and O38": "2 Ti at 1.92 to 2.06 Å and 2 Bi (1 at 2.25 to 2.26 and 1 at 2.84 to 2.86 Å)", "O15, O16, O20, O22, O39, O40, O45 and O46": "1 Ti at 1.74 to 1.80 Å and 2 Bi at 2.45 to 2.65 Å", "O17": "2 Ti at 1.88 and 2.09 Å (152° apart), 2 Bi at 2.54 and 2.58 Å and 1 Sr at 3.17 Å", "O18, O21, O41 and O42": "2 Ti (1 at 1.83 to 1.90 and 1 at 2.10 to 2.16 Å) (149 to 158° apart) and 2 Bi at 2.49 to 2.65 Å", "O19": "2 Ti at 1.86 and 2.02 Å (152° apart), 2 Bi at 2.54 and 2.84 Å and 1 Sr at 3.04 Å", "O27": "2 Ti at 1.86 and 2.51 Å, 1 Bi at 2.32 Å and 2 Sr at 2.70 and 2.81 Å", "O32": "2 Ti at 1.92 and 2.62 Å and 2 Bi at 2.29 and 2.42 Å", "O36 and O44": "2 Ti at 1.87 to 2.05 Å (144 to 147° apart) and 2 Bi at 2.30 to 2.58 Å", "O37 and O43": "2 Ti at 1.83 to 2.03 Å (155 to 163° apart), 1 Sr at 2.50 to 2.61 Å and 1 Bi at 2.74 to 2.79 Å", "O48": "2 Ti at 1.96 and 2.20 Å and 2 Bi at 2.33 and 2.46 Å"}, "shortest_distances_of_other_pairs_Å": {"Bi–Ti": 3.19, "Sr–Ti": 3.41, "Sr–Bi": 3.6, "Bi–Bi": 3.64, "Ti–Ti": 3.71}, "lowest_mixture_of_other_formulas": [{"formula": "Bi4Ti3O12", "space_group": "Aea2", "share_of_atoms": 0.917, "formation_energy_eV_per_atom": -2.29, "structure_is_from": "the Materials Project"}, {"formula": "SrTiO3", "space_group": "I4/mcm", "share_of_atoms": 0.066, "formation_energy_eV_per_atom": -3.454, "structure_is_from": "the Materials Project"}, {"formula": "BiO2", "space_group": "C2/c", "share_of_atoms": 0.013, "formation_energy_eV_per_atom": -1.1, "structure_is_from": "the Materials Project"}, {"formula": "O2", "space_group": "C2/m", "share_of_atoms": 0.004, "formation_energy_eV_per_atom": -0.028, "structure_is_from": "the Materials Project"}], "energy_above_that_mixture_meV_per_atom": 8}, "structure": {"cell": {"a": 5.433, "b": 10.78, "c": 16.917, "alpha": 89.96, "beta": 80.83, "gamma": 89.75}, "sites": [["Sr", "1a", -0.0023, 0.0018, 0.0015], ["Bi", "1a", 0.1006, 0.0041, 0.7412], ["Bi", "1a", 0.0951, 0.5003, 0.7449], ["Bi", "1a", 0.2153, 0.0098, 0.4545], ["Bi", "1a", 0.2133, 0.5098, 0.455], ["Bi", "1a", 0.2972, 0.2575, 0.3016], ["Bi", "1a", 0.3001, 0.7587, 0.3012], ["Bi", "1a", 0.4504, 0.2417, 0.0123], ["Bi", "1a", 0.4556, 0.7451, 0.0125], ["Bi", "1a", 0.5898, 0.2494, 0.7446], ["Bi", "1a", 0.6016, 0.7465, 0.7393], ["Bi", "1a", 0.7123, 0.2376, 0.4549], ["Bi", "1a", 0.7154, 0.7369, 0.4552], ["Bi", "1a", 0.7981, 0.4892, 0.3018], ["Bi", "1a", 0.7988, 0.9893, 0.3011], ["Bi", "1a", 0.9542, 0.5021, 0.0117], ["Ti", "1a", 0.0748, 0.7557, 0.8702], ["Ti", "1a", 0.0717, 0.2529, 0.8701], ["Ti", "1a", 0.2002, 0.2519, 0.618], ["Ti", "1a", 0.2097, 0.7544, 0.6179], ["Ti", "1a", 0.4353, 0.496, 0.134], ["Ti", "1a", 0.4453, 0.9969, 0.1316], ["Ti", "1a", 0.57, 0.9976, 0.8743], ["Ti", "1a", 0.5747, 0.4967, 0.8681], ["Ti", "1a", 0.7064, 0.9992, 0.6173], ["Ti", "1a", 0.7035, 0.4939, 0.6185], ["Ti", "1a", 0.9293, 0.2473, 0.1341], ["Ti", "1a", 0.9337, 0.7551, 0.1321], ["O", "1a", 0.0187, 0.4025, 0.6205], ["O", "1a", 0.0261, 0.9024, 0.6222], ["O", "1a", 0.0312, 0.1282, 0.3756], ["O", "1a", 0.0319, 0.6284, 0.3756], ["O", "1a", 0.031, 0.8787, 0.3756], ["O", "1a", 0.0291, 0.3784, 0.3764], ["O", "1a", 0.0516, 0.7158, 0.9813], ["O", "1a", 0.064, 0.2298, 0.9813], ["O", "1a", 0.1773, 0.2856, 0.7501], ["O", "1a", 0.195, 0.7918, 0.7513], ["O", "1a", 0.2046, 0.8768, 0.096], ["O", "1a", 0.2052, 0.3802, 0.0997], ["O", "1a", 0.2229, 0.1358, 0.1131], ["O", "1a", 0.235, 0.6359, 0.1128], ["O", "1a", 0.2653, 0.2176, 0.5134], ["O", "1a", 0.2659, 0.7172, 0.5139], ["O", "1a", 0.3305, 0.1081, 0.8453], ["O", "1a", 0.3364, 0.6105, 0.8447], ["O", "1a", 0.3765, 0.855, 0.8863], ["O", "1a", 0.389, 0.9757, 0.2352], ["O", "1a", 0.3995, 0.3518, 0.8769], ["O", "1a", 0.3887, 0.4786, 0.2375], ["O", "1a", 0.4277, 0.1073, 0.6521], ["O", "1a", 0.433, 0.6123, 0.6544], ["O", "1a", 0.5149, 0.3501, 0.6215], ["O", "1a", 0.5278, 0.8475, 0.6212], ["O", "1a", 0.5166, 0.033, 0.9834], ["O", "1a", 0.5303, 0.1199, 0.3756], ["O", "1a", 0.5291, 0.3695, 0.3759], ["O", "1a", 0.5318, 0.6199, 0.3761], ["O", "1a", 0.5301, 0.8697, 0.3755], ["O", "1a", 0.5642, 0.5309, 0.9799], ["O", "1a", 0.6765, 0.9546, 0.7511], ["O", "1a", 0.6823, 0.4617, 0.7491], ["O", "1a", 0.6965, 0.866, 0.0984], ["O", "1a", 0.7064, 0.3714, 0.0976], ["O", "1a", 0.7139, 0.1179, 0.1175], ["O", "1a", 0.7356, 0.6114, 0.1131], ["O", "1a", 0.7669, 0.5329, 0.5141], ["O", "1a", 0.7657, 0.0305, 0.5125], ["O", "1a", 0.8276, 0.1424, 0.8515], ["O", "1a", 0.8324, 0.6477, 0.8387], ["O", "1a", 0.8809, 0.8961, 0.8813], ["O", "1a", 0.9018, 0.4053, 0.8769], ["O", "1a", 0.8894, 0.7734, 0.2358], ["O", "1a", 0.8883, 0.27, 0.2376], ["O", "1a", 0.9261, 0.1401, 0.6521], ["O", "1a", 0.9256, 0.6472, 0.6555]], "relaxed_in": "r²SCAN", "before_relaxation": {"source": "a guess, made by putting other elements into another crystal's structure, and relaxing or resizing it with learned potentials", "space_group": "P1", "cell": {"a": 5.468, "b": 10.839, "c": 16.799, "alpha": 89.97, "beta": 80.68, "gamma": 89.94}, "sites": [["Sr", "1a", 0, 0, 0], ["Bi", "1a", 0.0898, 0.0002, 0.7418], ["Bi", "1a", 0.0928, 0.5004, 0.7431], ["Bi", "1a", 0.206, 0.0126, 0.4552], ["Bi", "1a", 0.2081, 0.5119, 0.4542], ["Bi", "1a", 0.2902, 0.2601, 0.2989], ["Bi", "1a", 0.2912, 0.7617, 0.2992], ["Bi", "1a", 0.4561, 0.2423, 0.0085], ["Bi", "1a", 0.4572, 0.7477, 0.0099], ["Bi", "1a", 0.5881, 0.2484, 0.7438], ["Bi", "1a", 0.5933, 0.7513, 0.7426], ["Bi", "1a", 0.7054, 0.2372, 0.455], ["Bi", "1a", 0.7067, 0.7359, 0.4548], ["Bi", "1a", 0.7919, 0.4881, 0.2991], ["Bi", "1a", 0.7919, 0.9892, 0.3004], ["Bi", "1a", 0.9605, 0.5021, 0.0087], ["Ti", "1a", 0.0673, 0.7526, 0.8701], ["Ti", "1a", 0.0698, 0.2522, 0.8721], ["Ti", "1a", 0.1972, 0.2521, 0.6195], ["Ti", "1a", 0.199, 0.751, 0.6196], ["Ti", "1a", 0.4424, 0.4976, 0.1294], ["Ti", "1a", 0.4467, 0.9978, 0.1298], ["Ti", "1a", 0.5678, 0.9987, 0.8735], ["Ti", "1a", 0.572, 0.4984, 0.8703], ["Ti", "1a", 0.6967, 0.9988, 0.62], ["Ti", "1a", 0.6986, 0.4981, 0.6199], ["Ti", "1a", 0.9355, 0.2464, 0.1296], ["Ti", "1a", 0.9366, 0.7546, 0.1298], ["O", "1a", 0.0141, 0.3988, 0.6229], ["O", "1a", 0.0141, 0.8984, 0.6239], ["O", "1a", 0.0278, 0.13, 0.3752], ["O", "1a", 0.0289, 0.6303, 0.3751], ["O", "1a", 0.0287, 0.8811, 0.3751], ["O", "1a", 0.0299, 0.3807, 0.3744], ["O", "1a", 0.0561, 0.7203, 0.9842], ["O", "1a", 0.0644, 0.2263, 0.9849], ["O", "1a", 0.1785, 0.2864, 0.7527], ["O", "1a", 0.1819, 0.7872, 0.7517], ["O", "1a", 0.2099, 0.8776, 0.095], ["O", "1a", 0.2155, 0.3811, 0.0949], ["O", "1a", 0.2284, 0.1357, 0.1148], ["O", "1a", 0.2449, 0.638, 0.1143], ["O", "1a", 0.2663, 0.2188, 0.5136], ["O", "1a", 0.2662, 0.7176, 0.5139], ["O", "1a", 0.3311, 0.1099, 0.8489], ["O", "1a", 0.3376, 0.6097, 0.849], ["O", "1a", 0.3783, 0.8554, 0.8832], ["O", "1a", 0.3906, 0.9738, 0.2345], ["O", "1a", 0.3956, 0.3526, 0.882], ["O", "1a", 0.3987, 0.4735, 0.2339], ["O", "1a", 0.4277, 0.1108, 0.653], ["O", "1a", 0.4309, 0.6115, 0.6538], ["O", "1a", 0.5124, 0.3519, 0.6246], ["O", "1a", 0.5141, 0.8519, 0.6232], ["O", "1a", 0.5211, 0.0294, 0.9846], ["O", "1a", 0.5279, 0.1189, 0.3757], ["O", "1a", 0.5293, 0.3681, 0.3743], ["O", "1a", 0.5289, 0.6184, 0.3752], ["O", "1a", 0.5289, 0.8682, 0.3748], ["O", "1a", 0.5636, 0.5318, 0.9841], ["O", "1a", 0.6785, 0.9656, 0.7512], ["O", "1a", 0.6823, 0.4622, 0.7521], ["O", "1a", 0.7001, 0.8652, 0.0984], ["O", "1a", 0.7157, 0.3702, 0.093], ["O", "1a", 0.7199, 0.1164, 0.1194], ["O", "1a", 0.7466, 0.6091, 0.1154], ["O", "1a", 0.7646, 0.5312, 0.514], ["O", "1a", 0.7672, 0.0324, 0.514], ["O", "1a", 0.8313, 0.1404, 0.8542], ["O", "1a", 0.8387, 0.639, 0.8469], ["O", "1a", 0.8781, 0.893, 0.8808], ["O", "1a", 0.894, 0.3989, 0.8826], ["O", "1a", 0.8982, 0.7757, 0.2345], ["O", "1a", 0.8999, 0.2757, 0.234], ["O", "1a", 0.9292, 0.14, 0.6531], ["O", "1a", 0.9301, 0.6396, 0.6536]]}}, "notes_on_the_results": {"notes": ["Another state ties with parallel spins, which are shown by convention.", "Through its 12 O, Sr shares faces with 3 Bi and 8 Ti, an edge with 1 Bi, and corners with 2 Sr and 6 Bi. Through its 6 to 8 O, each Bi shares faces with 0 to 1 Sr and 0 to 3 Ti, edges with 0 to 1 Sr, 1 to 6 Bi and 0 to 4 Ti, and corners with 0 to 2 Sr, 1 to 3 Bi and 1 to 2 Ti. Through its 6 O, each Ti shares faces with 0 to 2 Sr and 1 to 2 Bi, edges with 1 to 4 Bi, and corners with 1 to 3 Bi and 5 to 6 Ti (Ti–O–Ti 143 to 163°).", "The formation energy is relative to fcc Sr (ferromagnetic in r²SCAN, unlike the real metal; the moments lower that metal by about 8 meV per Sr atom), rhombohedral Bi, ω-Ti (lower in r²SCAN than its usual form) and O₂ molecules.", "The relaxed crystal is itself among the listed phases, one built by analogy with a form of NdBi₁₅Ti₁₂O₄₈.", "The magnetic order is undecided, since the lowest states are too close to rank with confidence.", "The gap depends on the order: in r²SCAN and on the same k-points, another state, with opposed spins and no net moment, has a gap that is 0.08 eV wider.", "Whether the band gap is direct is left open, since the calculated cell is nearly 2 copies of a smaller one, whose bands it folds together.", "Spin–orbit coupling changes the gap by at most a third, and on average narrows the direct gaps by under a third of the least one, so the bands are taken not to be inverted by it. Its band edges weren't searched for again with spin–orbit coupling, so its gap with that may be too wide.", "In r²SCAN, a gap as narrow as this crystal's is often half the real one, or less."]}, "run_times": {"relaxation_and_ground_state": ["The learned potential PET-MAD, first guess at the structure, which DFT may not use (76 atoms): 36 s on 4 vCPUs (Intel Xeon).", "r²SCAN single point, 18 runs: from 34 s (76 atoms, 16 k-points, spin-polarised, light settings) to 7.0 min (152 atoms, 21 k-points, spin-polarised) on 16 vCPUs, summing to 39 min.", "r²SCAN relaxation, 2 runs (76 atoms, 42 k-points, spin-polarised): 8.0 min (11 steps) and 17 min (19 steps) on 16 vCPUs (AMD EPYC).", "r²SCAN single point with band energies, 3 runs (76 atoms, spin-polarised): from 92 s (18 k-points, bands at 16 k-points) to 6.4 min (42 k-points, bands at 121 k-points) on 16 vCPUs (AMD EPYC), summing to 12 min.", "r²SCAN+SOC single point with band energies (76 atoms, 18 k-points, bands at 16 k-points): 7.4 min on 16 vCPUs (AMD EPYC).", "Together these used 22 vCPU-hours."]}}